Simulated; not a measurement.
{"formula": "TaV5Mo4", "space_group": "P4/mmm", "property": "optical response and colour of a metal", "method": {"name": "r²SCAN", "program": "dft", "known_error": "In our tests on 21 metals, its reflectance near 633 nm missed the measured one by 4 percentage points in the median, but by 19 to 28 in copper, TiN and AuAl₂, and in an earlier test by 38 in VN."}, "notes": ["The spectrum is that of independent particles, without local fields or spin–orbit coupling. The free electrons' damping isn't calculated, but taken as 0.1 eV. The transitions between bands are smeared by 0.1 eV, and their lifetimes, which would smooth peaks and dips, are left out.", "A reflectance is a flat surface's at normal incidence, and the colour is that of its mirror reflection in daylight. They and ε are means over polarisations. The film is free-standing and has that mean ε, and the sunlight is AM1.5G. The sphere is far smaller than the wavelength, and a value for a range is a mean over photon energy. The dip is the lowest clear local minimum from 390 to 750 nm, and its place is only rough.", "The lowest plasmon is taken as the first energy at which ε₁ rises through zero with an ε₂ under 2, or under 5 if that zero is sharp. The strongest peak of energy loss can lie far higher. Over 8 eV ε₁ often grazes zero, so the plasmon can be many eV wide, and another zero could have counted. Its energy hasn't been tested against measurement."], "structure": {"cell": {"a": 3.069, "c": 15.456}, "sites": [["Ta", "1a", 0, 0, 0], ["V", "1d", 0.5, 0.5, 0.5], ["V", "2h", 0.5, 0.5, 0.1083], ["V", "2h", 0.5, 0.5, 0.3033], ["Mo", "2g", 0, 0, 0.203], ["Mo", "2g", 0, 0, 0.4014]], "relaxed_in": "r²SCAN", "starting_structure": "a calculated one from the Alexandria database"}, "values": {"unscreened_plasma_energy_of_free_electrons_eV": 6.42, "least_unscreened_plasma_energy_over_polarisations_eV": 5.22, "polarisation_of_plasmon_and_onset": "across c", "lowest_plasmon_eV": 11.25, "interband_onset_eV": null, "reflectance_percent": {"450 nm": 56, "550 nm": 59, "633 nm": 59, "650 nm": 59}, "permittivity_at_633_nm": {"ε1": 0.08, "ε2": 27}, "dip_in_reflectance": {"wavelength_nm": 420, "reflectance_percent": 54}, "interband_ε2": {"0.5 eV": 102, "0.75 eV": 48, "1 eV": 30, "1.25 eV": 27, "1.5 eV": 27, "2 eV": 27, "3 eV": 22, "5 eV": 16}, "colour_CIELAB": {"L*": 81, "a*": -2, "b*": 3, "C*": 3}, "sunlight_absorbed_by_an_opaque_piece_percent": 33, "daylight_through_a_10_nm_film_percent": 15, "width_of_hyperbolic_range_eV": 0.0, "absorption_of_a_small_sphere_in_water_um2_per_um3": {"400 to 700 nm": 10, "700 to 1350 nm": 4.2}, "mean_interband_ε2_from_800_to_2500_nm": 40}, "ground_state": {"method": "r²SCAN", "program": "dft", "energy_above_hull_meV_per_atom": 43, "magnetic_order": "none"}, "notes_on_the_results": {"notes": ["The free electrons' plasma energy is 6.42 eV (6.9 across c and 5.2 along c). The plasmon is given for light polarised across c, where the crystal conducts best. That polarisation's ε₁ first rises through zero at 1.90 eV, but with an ε₂ of 26 that is too damped to count as a plasmon. The lowest zero that is sharp, or has little loss, is the plasmon at 11.25 eV.", "For light polarised across c, the ε₂ of the transitions between bands is already over 1 at 0.3 eV, the lowest energy that is looked at, so no onset is given. A clear window, in which it stays under 1 just above the plasmon, is looked for only where the plasmon lies under 5 eV.", "At 633 nm, by axis, ε is 0.67 + 27i across c and −1.1 + 29i along c. Depending on the polarisation, it reflects 58% across c and 60% along c, a contrast of 2 points.", "The absorption of a small sphere of it in water has no strong, clear peak between 0.5 and 5 eV, but rises to 26 μm² per μm³ by 5 eV. The sphere's plasmon needs ε₁ near −3.5 and a small ε₂.", "From 1.90 eV to 2.18 eV, ε₁ is negative for one polarisation and positive for another. But to count as hyperbolic it has to be larger in size than ε₂ in both, and no such range is 0.05 eV wide. Within that stretch it comes nearest at 2.00 eV, where ε is 0.79 + 27i across c and −0.96 + 28i along c."]}, "run_times": {"this_property": ["r²SCAN single point with independent-particle optics (10 atoms, 392 k-points, 165 bands, k·p interpolation between the k-points): 2.2 min on 4 vCPUs (AMD EPYC)."]}}